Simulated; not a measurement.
{"formula": "K3Mg2H7", "space_group": "I4/mmm", "property": "electric field gradients and quadrupole couplings", "method": {"name": "r²SCAN", "program": "dft", "known_error": "In our tests on 74 crystals, 83 quadrupole couplings of various elements lay typically 10% from the measured ones, and within 25% four times in five, though small ones can be far off."}, "notes": ["The gradients are for atoms at rest. Vzz is the tensor's principal value of largest size. A coupling is the size of eQVzz/h, for the isotope's tabulated quadrupole moment Q (Stone, IAEA, INDC(NDS)-0833, 2021). A site's number counts its element's sites in the structure's order.", "Our tests had no ²H.", "The remaining notes are on the crystal's structure and ground state.", "The gap in r²SCAN is typically 20 to 30% too narrow, by our tests."], "structure": {"cell": {"a": 4.003, "c": 21.491}, "sites": [["K", "2a", 0, 0, 0], ["K", "4e", 0, 0, 0.1833], ["Mg", "4e", 0, 0, 0.4068], ["H", "2b", 0, 0, 0.5], ["H", "4e", 0, 0, 0.314], ["H", "8g", 0, 0.5, 0.0927]], "relaxed_in": "r²SCAN", "starting_structure": "a calculated one, made by putting other elements into a structure from the Materials Project or the Crystallography Open Database and relaxing it with the learned potential PET-OMat"}, "values": {"sites": {"K1": {"Vzz_1e21_V_per_m2": 0.084, "asymmetry": 0.0, "isotope": "39K", "quadrupole_coupling_size_MHz": 0.122, "highest_NQR_line_MHz": 0.061}, "K2": {"Vzz_1e21_V_per_m2": -0.011, "asymmetry": 0.0, "isotope": "39K", "quadrupole_coupling_size_MHz": 0.016, "highest_NQR_line_MHz": 0.008}, "Mg": {"Vzz_1e21_V_per_m2": -0.32, "asymmetry": 0.0, "Vzz_axis": "along c (towards a neighbouring H)", "isotope": "25Mg", "quadrupole_coupling_size_MHz": 1.52, "highest_NQR_line_MHz": 0.455}, "H1": {"Vzz_1e21_V_per_m2": 0.51, "asymmetry": 0.0, "isotope": "2H", "quadrupole_coupling_size_MHz": 0.035, "highest_NQR_line_MHz": 0.027}, "H2": {"Vzz_1e21_V_per_m2": 0.25, "asymmetry": 0.0, "isotope": "2H", "quadrupole_coupling_size_MHz": 0.018, "highest_NQR_line_MHz": 0.013}, "H3": {"Vzz_1e21_V_per_m2": 0.51, "asymmetry": 0.02, "isotope": "2H", "quadrupole_coupling_size_MHz": 0.035, "highest_NQR_line_MHz": 0.026}}}, "ground_state": {"method": "r²SCAN", "program": "dft", "energy_above_hull_meV_per_atom": 0, "magnetic_order": "none"}, "run_times": {"this_property": ["r²SCAN single point with electric field gradients (12 atoms, 243 k-points): 7 s on 4 vCPUs (Intel Xeon)."]}}